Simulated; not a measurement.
{"formula": "CaMn2O4", "space_group": "P-1", "property": "magnetic ground state among collinear orders", "method": {"name": "r²SCAN+U (U = 1.7 eV on Mn)", "program": "our DFT code", "known_error": "On oxides and halides with a U in our tests, it told rightly whether a magnet has a net moment or is an antiferromagnet in 158 of 184, missed measured ordered moments by 0.3 μB on average, and gave an order to 10 of 11 that really have none. Its competing phases and elements may have used any of our builds. Put on one zero, their energies agreed within 0.13 meV per atom in nine of ten, but about one magnetic run in fifty ended in another state."}, "notes": ["The moments are spins alone, and a site's is that within a sphere whose radius is about 0.4 of its atom's shortest bond.", "A label such as O1 counts that element's sites, in the structure's order.", "In our tests on oxides, the gap in r²SCAN with a U missed measured ones by 0.5 eV on average, and was about as often too wide as too narrow."], "caution": "Some of these results are doubtful; see the notes after them.", "values": {"magnetic_order": "antiferromagnetic", "kind_of_order_is_decided_in_this_method": true, "net_moment_μB_per_formula_unit": 0.0, "site_moments_μB": {"Mn": [3.27, -3.27], "O1": [0.07, -0.07]}, "list_of_orders": [{"order": "the ground state's order (spins opposed in all of the Mn–Mn pairs at 2.84 Å, all at 2.88 Å, 1/3 at 5.02 Å and all at 5.04 Å)", "energy_meV_per_magnetic_atom": -57}, {"order": "spins opposed in all of the Mn–Mn pairs at 2.84 Å, all at 2.88 Å, none at 5.02 Å and all at 5.04 Å", "energy_meV_per_magnetic_atom": -56}, {"order": "spins opposed in all of the Mn–Mn pairs at 2.84 Å, none at 2.88 Å, none at 5.02 Å and none at 5.04 Å", "energy_meV_per_magnetic_atom": -44}, {"order": "spins opposed in all of the Mn–Mn pairs at 2.84 Å, none at 2.88 Å, 1/3 at 5.02 Å and none at 5.04 Å", "energy_meV_per_magnetic_atom": -44}, {"order": "parallel spins", "energy_meV_per_magnetic_atom": 0}]}, "structure": {"cell": {"a": 3.283, "b": 4.982, "c": 5.858, "alpha": 68.21, "beta": 80.29, "gamma": 82.44}, "sites": [["Ca", "1a", 0, 0, 0], ["Mn", "2i", 0.3056, 0.2812, 0.461], ["O", "2i", 0.1443, 0.4715, 0.6983], ["O", "2i", 0.4064, 0.0223, 0.285]], "relaxed_in": "r²SCAN+U (U = 1.7 eV on Mn)", "starting_structure": "a calculated one from the Alexandria database"}, "ground_state": {"method": "r²SCAN+U", "program": "our DFT code", "energy_above_hull_meV_per_atom": 65}, "repeats": [{"of": "relaxation and ground state", "report": ["VASP relaxed CaMn₂O₄ again in r²SCAN+U, from our DFT code's structure and magnetic order, with VASP's own PAW files. Our DFT code's values are in brackets.", "It has space group P-1, with a = 3.274 Å (3.283 Å), b = 4.983 Å (4.982 Å), c = 5.863 Å (5.858 Å), α = 68.18° (68.21°), β = 80.16° (80.29°), γ = 82.59° (82.44°), and no atom shifted by more than 0.007 Å within the cell.", "Formation energy: −2.426 eV per atom (−2.405).", "Volume: 12.47 Å³ per atom (12.49).", "Gap: 2.13 eV (2.09).", "Largest site moment: 3.28 μB (3.27).", "VASP's U acts within its atomic spheres, on other orbitals than our DFT code's, so the codes differ more than they would without a U. VASP's fitted energies for Mn and O were matched to our DFT code's results, so the formation energies agree partly by construction.", "The repeat ended in the magnetic order that it was started in.", "VASP can't search for the lowest filling of the d orbitals, so it was started from the one that our DFT code found, and kept that. Started from free atoms instead, it finds the same filling."], "run_times": {"this_calculation": ["The learned potential PET-OMat, finite-difference Hessian to precondition DFT's relaxation (7 atoms): 8 s on 4 vCPUs (Intel Xeon).", "VASP, r²SCAN+U relaxation (7 atoms, 462 k-points, spin-polarised, 2 steps): 6.7 min on 32 vCPUs (AMD EPYC).", "VASP, r²SCAN+U single point (7 atoms, 462 k-points, spin-polarised): 9.4 min on 16 vCPUs (AMD EPYC).", "VASP, r²SCAN+U single point with band energies (7 atoms, 462 k-points, bands at 455 k-points, spin-polarised): 14 min on 16 vCPUs (AMD EPYC).", "Together these used 10 vCPU-hours."]}}], "notes_on_the_results": {"notes": ["By their coarse meshes of k-points, the list's energies can be several meV off.", "The crystal lies 65 meV per atom above another structure of this formula, a measured one (COD 9012372) in space group Pbcm.", "Spins are opposed in all of the Mn–Mn pairs at 2.83 Å and in all at 2.87 Å. The spins form alternating (011) layers, 2.2 Å apart.", "This is the lowest state found from 16 collinear starts. The list's distances and energies, per Mn, are from rougher runs with fewer k-points, on the structure relaxed from parallel spins. With the two compared states relaxed and with the full k-points, this state lies 60 meV per Mn below parallel spins. The list leaves out further states, from −39 up.", "The electrons with a U may settle in several states, and this is the lowest that a search found in this cell."]}}